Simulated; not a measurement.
{"formula": "PdInGa", "space_group": "Pnma", "property": "Bader charges", "method": {"name": "r²SCAN, with Bader's analysis of the density", "program": "our DFT code", "known_error": "In our tests on over 100 crystals, our DFT code's and VASP's mean charges of an element differed by 0.01 e in the median, and by about 0.3 e at most, in perchlorates, where our DFT code's match a calculation with all the electrons."}, "notes": ["A Bader charge is not an oxidation state: in a salt it's usually smaller, and in an alloy it also counts how the atoms share the space.", "Our own script averages the atoms' charges, and gives any maximum of the density on a bond between two like atoms of a non-metal or metalloid to those atoms.", "Electrons between the atoms, as in an electride, count as an atom's unless the density has a maximum there."], "structure": {"cell": {"a": 6.455, "b": 3.895, "c": 8.509}, "sites": [["Pd", "4c", 0.2341, 0.25, 0.1538], ["In", "4c", 0.4497, 0.25, 0.8446], ["Ga", "4c", 0.3584, 0.25, 0.4541]], "relaxed_in": "r²SCAN", "starting_structure": "a calculated one from the Alexandria database"}, "values": {"mean_charges_e": {"Pd": -0.82, "In": 0.54, "Ga": 0.28}, "mean_basin_volumes_Å3": {"Pd": 19.6, "In": 18.5, "Ga": 15.3}}, "ground_state": {"method": "r²SCAN", "program": "our DFT code", "energy_above_hull_meV_per_atom": 49, "magnetic_order": "none"}, "run_times": {"this_property": ["Our DFT code, r²SCAN single point with Bader charges (12 atoms, 432 k-points): 15 s on 16 vCPUs (AMD EPYC)."]}}